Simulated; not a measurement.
{"formula": "Au14InSn", "space_group": "P4/mmm", "property": "Bader charges", "method": {"name": "r²SCAN, with Bader's analysis of the density", "program": "our DFT code", "known_error": "In our tests on over 100 crystals, our DFT code's and VASP's mean charges of an element differed by 0.01 e in the median, and by about 0.3 e at most, in perchlorates, where our DFT code's match a calculation with all the electrons."}, "notes": ["Sites are numbered by element in the order of the structure's list, and are given only where an element's atoms differ by 0.05 e or more.", "A Bader charge is not an oxidation state: in a salt it's usually smaller, and in an alloy it also counts how the atoms share the space.", "Our own script averages the atoms' charges, and gives any maximum of the density on a bond between two like atoms of a non-metal or metalloid to those atoms.", "Electrons between the atoms, as in an electride, count as an atom's unless the density has a maximum there.", "The values leave out spin–orbit coupling."], "caution": "The crystal's structure or ground state is in some doubt; see the notes after the results.", "structure": {"cell": {"a": 5.967, "c": 8.131}, "sites": [["Au", "1a", 0, 0, 0], ["Au", "1c", 0.5, 0.5, 0], ["Au", "2e", 0, 0.5, 0.5], ["Au", "2f", 0, 0.5, 0], ["Au", "8r", 0.2487, 0.2487, 0.2464], ["In", "1b", 0, 0, 0.5], ["Sn", "1d", 0.5, 0.5, 0.5]], "relaxed_in": "r²SCAN", "starting_structure": "a calculated one from the Alexandria database"}, "values": {"mean_charges_e": {"Au": -0.13, "In": 0.94, "Sn": 0.86}, "charges_of_unlike_sites_e": {"Au1": -0.03, "Au2": -0.04, "Au3": -0.27, "Au4": -0.01, "Au5": -0.15}, "mean_basin_volumes_Å3": {"Au": 18.4, "In": 15.3, "Sn": 16.7}}, "ground_state": {"method": "r²SCAN", "program": "our DFT code", "energy_above_hull_meV_per_atom": 32, "magnetic_order": "none"}, "notes_on_the_results": {"notes": ["The remaining notes are on the crystal's structure and ground state.", "The crystal's relaxation moved far from the starting structure.", "The crystal's relaxation began in space group Amm2 with 16 atoms in the primitive cell, and ended within 0.03 Å of the higher symmetry of space group P4/mmm."]}, "run_times": {"this_property": ["Our DFT code, r²SCAN single point with Bader charges (16 atoms, 784 k-points): 96 s on 16 vCPUs (Intel Xeon)."]}}